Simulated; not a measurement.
{"formula": "C12H28O4P2PtS4", "space_group": "P-1", "property": "effective masses", "method": {"name": "r²SCAN+rVV10 without spin–orbit coupling or phonons, as the bare bands' conductivity masses, averaged over each edge's carriers at 300 K", "program": "The DFT code and BoltzTraP2 26.3.1"}, "notes": ["A carrier's mass is the harmonic mean over directions.", "The distance to the next band is the least at one k-point, among the states within 0.1 eV of the edge.", "A density-of-states mass gives the effective density of states at 300 K, and can lie under the conductivity mass where a band isn't parabolic.", "Spin–orbit coupling on its heavy atoms can change the masses markedly.", "Values are capped at 50 mₑ. A heavier mass is only rough, and the interpolation's noise can make it far too light.", "Coordinates of k are in the reciprocal axes of the conventional cell.", "The remaining notes are on the crystal's structure and ground state.", "In a crystal of molecules, the gap in r²SCAN+rVV10 was typically 35 to 45% narrower than by G₀W₀ in our tests."], "values": {"electron_mass_mₑ": 7.4, "electron_masses_by_direction_mₑ": {"along a": 2.5, "at 11° from c": "over 50", "at 9° from the normal to the ac plane": "over 50"}, "electron_density_of_states_mass_mₑ": 9.3, "effective_density_of_conduction_states_at_300_K_per_cm3": 7.1e+20, "conduction_bottom_at": "zone-boundary point k = (0.5, 0, −0.5)", "distance_to_the_next_conduction_band_eV": 0.99, "hole_mass_mₑ": 13, "hole_masses_by_direction_mₑ": {"along a": 4.5, "at 8° from [01−1]": "over 50", "at 12° from [011]": "over 50"}, "hole_density_of_states_mass_mₑ": 11, "effective_density_of_valence_states_at_300_K_per_cm3": 9.7e+20, "valence_top_at": "Γ", "distance_to_the_next_valence_band_eV": 0.12}, "structure": {"cell": {"a": 6.161, "b": 8.22, "c": 10.717, "alpha": 101.08, "beta": 95.54, "gamma": 96.51}, "sites": [["Pt", "1a", 0, 0, 0], ["H", "2i", 0.0104, 0.4235, 0.3135], ["H", "2i", 0.0234, 0.1691, 0.4894], ["H", "2i", 0.0528, 0.5941, 0.0862], ["H", "2i", 0.1102, 0.666, 0.8454], ["H", "2i", 0.1935, 0.4794, 0.7618], ["H", "2i", 0.1928, 0.3646, 0.5216], ["H", "2i", 0.221, 0.2043, 0.3026], ["H", "2i", 0.2794, 0.1979, 0.5883], ["H", "2i", 0.2732, 0.3521, 0.0708], ["H", "2i", 0.3636, 0.7907, 0.5152], ["H", "2i", 0.3994, 0.4366, 0.2289], ["H", "2i", 0.3761, 0.7994, 0.6831], ["H", "2i", 0.4419, 0.5499, 0.1062], ["H", "2i", 0.4351, 0.6182, 0.5794], ["C", "2i", 0.0538, 0.5481, 0.7774], ["C", "2i", 0.1229, 0.5536, 0.1711], ["C", "2i", 0.1937, 0.2294, 0.5038], ["C", "2i", 0.3085, 0.1748, 0.3876], ["C", "2i", 0.3218, 0.4681, 0.1423], ["C", "2i", 0.4511, 0.7548, 0.5969], ["P", "2i", 0.1812, 0.8815, 0.2344], ["O", "2i", 0.1998, 0.706, 0.2702], ["O", "2i", 0.2947, 0.9912, 0.3666], ["S", "2i", 0.1284, 0.0768, 0.8174], ["S", "2i", 0.3289, 0.92, 0.0809]], "relaxed_in": "r²SCAN+rVV10", "starting_structure": "a measured one from the Crystallography Open Database"}, "ground_state": {"method": "r²SCAN+rVV10", "program": "dft", "energy_above_hull_meV_per_atom": 72, "magnetic_order": "none"}, "notes_on_the_results": {"notes": ["Electrons, whose edge lies at the zone-boundary point k = (0.5, 0, −0.5): 2.50 mₑ along a, 240 at 11° from c and 950 at 9° from the normal to the ac plane, with a harmonic mean of 7.41. Their density-of-states mass, with all bands and valleys, is 9.25 mₑ. At the edge's own wavevector, the next band lies 1.34 eV higher. Among the states within 0.1 eV of the edge, that vertical distance falls to about 0.99 eV.", "Holes, whose edge lies at Γ: 4.48 mₑ along a, 570 at 8° from [01−1] and 850 at 12° from [011], with a harmonic mean of 13.3. Their density-of-states mass, with all bands and valleys, is 11.5 mₑ. At the edge's own wavevector, the next band lies 0.28 eV lower. Among the states within 0.1 eV of the edge, that vertical distance falls to about 0.12 eV.", "The remaining notes are on the crystal's structure and ground state.", "Its volume ends 6% smaller than in the measured structure from which it began. The calculation leaves out thermal and zero-point expansion."], "on_the_method": {"known_error": "We have no test on crystals of molecules or on bands as narrow as its electrons' and holes', whose masses depend strongly on the functional, and whose real carriers often hop as small polarons."}}, "run_times": {"this_property": ["r²SCAN+rVV10 single point with band energies, 4 runs (51 atoms, 24 k-points): from 22 s (bands at 61 k-points) to 48 s (bands at 320 k-points) on 16 vCPUs, summing to 2.5 min.", "BoltzTraP2, band interpolation and Boltzmann transport (51 atoms, 3 bands, 330 irreducible k-points): 2 s on 4 vCPUs (AMD EPYC).", "Together these used 41 vCPU-minutes."]}}